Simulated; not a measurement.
{"formula": "BaSrAs", "space_group": "P2_1/m", "property": "one free layer's structure and bands, and the energy to peel it off the crystal", "method": {"name": "r²SCAN+rVV10", "program": "dft", "known_error": "In our tests its exfoliation energies lay within the wide scatter of measurements for three crystals and 35% under the one measurement for a fourth, and of gapless layers only graphene has been compared, whose work function it put 0.3 eV too low."}, "notes": ["The layer's values leave out spin–orbit coupling.", "The layer was relaxed with about 14 Å of vacuum between its images, keeping its symmetry, and wasn't tested for distortions or unstable vibrations. Its cell is converged to about 0.3% by its stress, with any steps made between relaxations in fixed cells.", "The space group and the ground state are the bulk crystal's, as are the sizes of the errors in the later notes, though their warnings about the method hold for the layer too."], "caution": "Some of these results are doubtful; see the notes after them.", "structure": {"free_layer": {"layer_group_in_its_standard_setting": "p2_1/m11", "cell": {"a": 4.625, "b": 7.988, "gamma": 90.0}, "columns": ["element", "x", "y", "height_Å"], "atoms": [["Ba", 0.75, 0.0782, -1.811], ["Ba", 0.25, 0.9218, 1.811], ["Sr", 0.25, 0.5882, -1.544], ["Sr", 0.75, 0.4118, 1.544], ["As", 0.25, 0.2484, -0.085], ["As", 0.75, 0.7516, 0.085]], "relaxed_in": "r²SCAN+rVV10"}, "bulk_crystal": {"cell": {"a": 7.79, "b": 4.634, "c": 8.043, "beta": 92.78}, "sites": [["Ba", "2e", 0.2225, 0.25, 0.097], ["Sr", "2e", 0.7951, 0.25, 0.4107], ["As", "2e", 0.0056, 0.25, 0.7461]], "relaxed_in": "r²SCAN+rVV10", "starting_structure": "a calculated one from the Alexandria database"}}, "values": {"exfoliation_energy_meV_per_Å2": 38.2, "exfoliation_energy_meV_per_atom": 237, "layer_band_gap_eV": 0.0, "layer_states_at_fermi_level_per_eV_per_atom": 0.91, "layer_work_function_eV": 2.94, "layer_magnetic_order": null, "layer_thickness_between_outermost_nuclei_Å": 3.62, "layer_strain_when_freed_percent": {"least": -0.7, "greatest": -0.2}, "layer_spacing_in_the_crystal_Å": 7.78, "shortest_contact_between_layers_Å": 5.02}, "ground_state": {"method": "r²SCAN+rVV10", "program": "dft", "energy_above_hull_meV_per_atom": 92, "magnetic_order": "ferromagnetic", "kind_of_order_is_decided_in_this_method": false}, "notes_on_the_results": {"notes": ["Those differ slightly, which adds to the error of any difference between the runs, and can by itself fail a check.", "The crystal's layers may have a better stacking, from which peeling would take more, but the search for it didn't settle.", "The crystal's moments died in the free layer, and its values are without them. But its runs passed through a lower state on the way, so it may well be magnetic, and no order is given.", "The shortest contact between the crystal's layers is Ba–Sr, which may be partly a chemical bond, unlike those in the van der Waals crystals of our tests.", "The remaining notes are on the crystal's structure and ground state.", "The magnetic order is undecided, since no order with opposed spins was tried. DFT often gives a metal weak moments that the real one lacks, so this one's may not be real."]}, "run_times": {"this_property": ["r²SCAN+rVV10 single point, 37 runs (6 atoms, 756 k-points, spin-polarised): 39 s to 1.8 min each on 16 vCPUs (AMD EPYC), summing to 46 min.", "r²SCAN+rVV10 single point (6 atoms, 84 k-points, spin-polarised, cell with vacuum): 2.2 min on 16 vCPUs (AMD EPYC).", "r²SCAN+rVV10 single point (6 atoms, 84 k-points, cell with vacuum): 45 s on 4 vCPUs (AMD EPYC).", "r²SCAN+rVV10 relaxation in a fixed cell, 4 runs (6 atoms, 84 k-points, cell with vacuum): from 48 s (4 steps) to 75 s (6 steps) on 16 vCPUs (AMD EPYC), summing to 3.9 min.", "r²SCAN+rVV10 single point with band energies (6 atoms, 84 k-points, bands at 132 k-points, cell with vacuum): 43 s on 16 vCPUs (AMD EPYC).", "Together these used 14 vCPU-hours."]}}